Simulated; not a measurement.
{"film": "amorphous In–Zn oxide (In:Zn = 1:3)", "defect": "one added H", "method": "Plane-wave PAW DFT in VASP 6.6.1, with the potentials In_d, Ga_d_GW, Zn, O and H, at 450 eV, in a periodic amorphous cell of about 72 metal atoms, made self-consistent at the one k-point (¼, ¼, ¼). Each run begins with a rough one in PBEsol, which in a charged cell gives a BRMIX warning, as it starts from neutral atoms. Every run is a single point at a structure that r²SCAN relaxed in our DFT code, in a cell that a learned potential had quenched. A defect's structure is a minimum from a search about one site. It needn't be the lowest there, nor its charge the stable one. The cell has one defect for about 100 O, and a uniform background cancels any charge. Its O are matched to the perfect film's by the least movement, which also names any vacant site, and a distance from the defect is from the nearest of that site and its H. r²SCAN and LAK are meta-GGAs, and HSE06 is a screened hybrid. A shift is a core electron's binding energy, as XPS sees it, less its element's mean in the perfect cell. An initial-state shift has no hole, and is that of the depth of r²SCAN's 1s level, for the metals too. A shift with the hole comes from the cost in total energy of taking an electron from one atom's O 1s, In 3d, Ga 2p or Zn 2p shell and out of the cell, while the valence electrons relax, without spin, and the atoms and the other core electrons are held. That cost less the 1s level's depth is set against its mean over eight O, or two atoms of that metal, drawn at random from the perfect cell, and the difference is added to the initial-state shift. A defect's cell is aligned with the perfect one on the levels of the half of the atoms that lie furthest from the defect. The atoms described are any hydroxyl's O, the nearest metal to any H on metal and, where electrons are trapped, the nearby metal or pair of metals whose spheres gain most s electrons in r²SCAN. Beside an H, those must also match the metals that hold the electrons in our DFT code. If that leaves no O or no metal, the most changed one is added, which is that within 4 Å whose 1s level the defect moves most, up or down. In, Ga and Zn count as bonded to O within 2.65, 2.35 and 2.5 Å, and to H within 2.45, 2.2 and 2.25, and H to O within 1.3.", "film's_making": "The film is modelled by 7 cubic, periodic and stoichiometric cells of 153 atoms, with no surface and no hydrogen of their own. A learned potential cooled each from a melt, at 30 K/ps from 1,900 to 700 K, at no pressure. Most compositions were cooled more slowly, but those like this one then tend to crystallise. 3 more of this film's cells were dropped for beginning to crystallise. r²SCAN relaxed the cells to zero pressure, though a cube keeps a shear stress of about 1 GPa, and aged them: it put a vacancy (neutral, and +2) or a proton at each O, or a hydride beside each metal atom, relaxed, undid that and relaxed again, and kept any form that was over 0.04 eV lower with no O–O or metal–metal bond. A wider search can still find lower ones. A sputtered or ALD film isn't made so, and its structure may differ.", "known_errors": "An initial-state shift can have the wrong sign beside a defect: in our first 450 or so defects, r²SCAN's hole added 0.4 to 1.0 eV at a hydroxyl, and took 0.3 to 1.0 eV from a metal with trapped electrons, 0.2 ± 0.1 from a hydride's metal and 0.1 ± 0.2 from an O beside a vacancy. Beside a charged defect that was alone, with no free carriers, the shifts would be roughly 0.2 eV higher for each positive charge and lower for each negative one, which can be 100% of them, and that isn't added. The few drawn atoms leave the zero of the shifts with a hole unsure by about 0.04 eV, or 8% of a shift of 0.5 eV. In five defects' cells, a cutoff of 600 eV or four k-points moved r²SCAN's shifts by at most 0.01 eV, or 2% of their mean size. Between gases, such shifts were within about 5% of those of PySCF with all electrons, though each metal had only two or three gases. No larger cell was tried, and no second code has repeated a film.", "lab_check": "Against hydroxyls' measured O 1s shifts in eight crystalline hydroxides and oxyhydroxides, r²SCAN's were 14% (0.16 eV) off on average, mostly too small, which passes our bar of 25%. LAK's and HSE06's were 12% off. In amorphous InGaZnO₄, ZnGa₂O₄ and ZnAl₂O₄, seven separations of O 1s from a metal's line, less the same in that metal's own oxide, were 92% (0.23 eV) off in r²SCAN, which misses that bar, though the sources themselves scatter by 0.1 to 0.3 eV. The shifts of metal–metal bonds in GaSe and InSe had the right sign and were 33% too small, but are too few for a test. No shift at a vacancy or a hydride was checked.", "series": "XPS shifts: added H atoms in amorphous In–Zn oxide (In:Zn = 1:3)", "cell": {"name": "cell 7, site 129", "atoms_with_no_defect": "In18 Zn54 O81", "side_Å": 12.42, "film's_density_g/cm³": 6.03}, "charge": "−1", "hydrogen_is": "H on metal", "atoms_within_4_Å_of_the_defect_or_described_below,_by_their_numbers_in_this_cell,_xyz_in_Å": "H 153: 0.00 0.00 0.00; Zn 36: 0.09 0.67 1.39; Zn 69: 1.41 0.10 -1.16; Zn 23: -1.47 -1.22 -0.96; O 104: 0.39 -1.55 -1.43; O 142: -2.26 0.58 -0.97; O 95: 0.97 2.06 -1.22; Zn 59: -1.02 2.00 -1.51; O 79: 0.19 -0.99 2.53; O 129: -1.49 1.87 1.58; O 145: -2.46 -1.36 0.95; O 152: 1.71 1.76 1.79; Zn 32: -2.87 0.63 0.97; Zn 45: 1.19 -2.87 -0.18; Zn 70: -0.92 -2.39 1.80; O 118: 3.16 0.13 -0.18; Zn 64: 1.40 3.14 0.34; O 101: 2.53 -2.47 1.14; O 149: -0.24 -3.83 0.75; Zn 51: 3.55 0.72 1.66; O 82: 2.64 0.81 -2.87", "about_this_form": ["This form came from a search for H on metal, which usually isn't the lowest at this charge: in r²SCAN a hydroxyl beside a metal–metal bond is often lower."], "atoms": [{"line": "O 1s of atom 82", "is": "the most changed O within 4 Å", "neighbours_(and_how_many_O_each_metal_has)": "Zn at 1.93 Å (4 O), Zn at 2.01 Å (5 O), In at 2.11 Å (6 O), Zn at 2.23 Å (4 O)", "from_the_defect_Å": 3.99, "in_the_perfect_film": "Zn at 1.96 Å (4 O), Zn at 2.01 Å (4 O), Zn at 2.03 Å (4 O), In at 2.14 Å (5 O)", "moved_from_there_Å": 0.15, "initial-state_shift_in_r²SCAN_eV": -0.21, "of_which_the_change_from_the_perfect_film_eV": -0.71, "shift_with_the_hole_eV": {"r²SCAN": -0.24, "LAK": -0.26, "HSE06": -0.28}}, {"line": "Zn 2p of atom 36", "is": "the nearest metal to an H on metal", "neighbours": "O at 1.99, 2.00 and 2.02 Å; H at 1.55 Å; nearest metal Zn at 2.93 Å", "from_the_defect_Å": 1.55, "in_the_perfect_film": "O at 1.98, 1.99, 2.01 and 2.05 Å; nearest metal Zn at 2.78 Å", "moved_from_there_Å": 0.18, "initial-state_shift_in_r²SCAN_eV": 0.34, "of_which_the_change_from_the_perfect_film_eV": 0.11, "shift_with_the_hole_eV": {"r²SCAN": -0.06, "LAK": -0.13, "HSE06": -0.12}}], "other_atoms_within_4_Å": {"columns": "the atom (and its neighbours), its distance from the defect in Å, its initial-state shift in r²SCAN, and the change in that from the perfect film, in eV", "rows": ["Zn 69 (4 O and 1 H, was 4 O) 1.83 0.15 -0.06", "Zn 23 (4 O and 1 H, was 5 O) 2.13 0.34 -0.01", "O 104 (Zn4) 2.14 0.18 -0.42", "O 142 (Zn4) 2.52 -0.37 0.00", "O 95 (InZn4, was Zn4) 2.58 -0.37 -0.28", "Zn 59 (4 O) 2.71 -0.39 0.27", "O 79 (InZn3) 2.73 0.05 -0.15", "O 129 (InZn3) 2.86 -0.17 0.06", "O 145 (Zn5) 2.96 -0.02 0.04", "O 152 (InZn3) 3.04 0.09 0.22", "Zn 32 (4 O) 3.10 -0.27 0.10", "Zn 45 (4 O) 3.11 -0.03 0.00", "Zn 70 (4 O) 3.13 0.17 -0.02", "O 118 (InZn3) 3.16 0.07 -0.12", "Zn 64 (4 O) 3.46 -0.13 -0.04", "O 101 (Zn4) 3.71 -0.04 -0.07", "O 149 (InZn3) 3.91 0.13 0.01", "Zn 51 (5 O) 3.99 0.17 0.09"]}, "initial-state_shifts_in_r²SCAN_of_the_cell's_81_O": {"mean_change_from_the_perfect_film_of_the_11_within_4_Å_eV": -0.13, "greatest_eV": {"here": 0.59, "at_the_same_sites_in_the_perfect_film": 0.6}, "number_over_+0.8_eV": {"here": 0, "at_the_same_sites_in_the_perfect_film": 0}}, "rough_addition_to_the_shifts_beside_the_defect_if_it_were_alone,_with_no_background_or_free_carriers,_as_a_point_charge_in_the_film's_calculated_static_permittivity_eV": -0.2, "mean_seconds_for_one_hole_on_16_vCPUs,_with_the_last_two_starting_from_r²SCAN's_orbitals": {"the start in PBEsol": 161, "r²SCAN": 286, "LAK": 459, "HSE06": 1716}, "run_times": ["r²SCAN ground state, with core levels and field gradients, in VASP, 2 runs (153 to 154 atoms): 355 to 634 s each on 16 vCPUs (Intel Xeon).", "single points with a core hole in r²SCAN, then LAK, then HSE06, in VASP, 2 runs (154 atoms): 2,477 to 2,770 s each on 16 vCPUs (AMD EPYC, Intel Xeon).", "LAK ground state, with core levels and field gradients, in VASP (154 atoms): 419 s on 16 vCPUs (AMD EPYC).", "HSE06 ground state, with core levels and field gradients, in VASP (154 atoms): 1,940 s on 16 vCPUs (Intel Xeon)."]}